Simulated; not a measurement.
{"formula": "Y2MoTe3O12", "space_group": "Pnma", "property": "refractive index and optical absorption", "method": {"name": "r²SCAN+rVV10 by independent particles, moved to HSE06's gap, without excitons, local fields, phonons or spin–orbit coupling", "program": "dft", "known_error": "In our tests on 54 crystals with direct gaps over 1.2 eV, it missed the refractive index measured below the gap by 3% on average, while Abbe numbers were about a quarter too high, and absorption near the edge was often only half the measured."}, "notes": ["Local fields would lower the index and the absorption most for light polarised perpendicular to its layers. In our tests on four layered semiconductors, that index less the one within the layers was 0.2 to 0.6 too high, so a large birefringence may be half the real one, and a small one many times too small or of the wrong sign. If p, d or f levels of Te form a band edge, spin–orbit coupling mixes them, which can brighten a weak or forbidden transition, though not one that parity forbids, and can shrink the spread between polarisations.", "The onsets share the error of HSE06's gap. In our tests on 35 oxides of early transition metals to which it gave over 4 eV, HSE06's gap was always wider than the measured one, mostly an edge of absorption, by 1.0 eV on average.", "The remaining notes are on the crystal's structure and ground state.", "In a wide-gap oxide of Ti, V, Nb, Ta, Mo or W, the gap in r²SCAN+rVV10 is typically 0 to 15% below the measured edge of absorption, by our tests."], "values": {"refractive_index_at_long_wavelengths": 2.1, "electronic_permittivity": 4.41, "refractive_index_at_589_nm": 2.16, "refractive_index_at_589_nm_by_polarisation": {"along a": 2.07, "along b": 2.24, "along c": 2.16}, "birefringence_at_long_wavelengths": 0.15, "birefringence_at_589_nm": 0.168, "abbe_number": 27, "onset_of_direct_absorption_at_1_per_μm_eV": 4.37, "onset_above_band_gap_eV": 0.28, "onset_of_direct_absorption_at_10_per_μm_eV": 4.64, "direct_absorption_at_589_nm_per_μm": 0, "efficiency_of_an_ideal_solar_cell_0.5_μm_thick_by_direct_absorption_percent": 0.0}, "structure": {"cell": {"a": 17.364, "b": 11.098, "c": 5.189}, "sites": [["Y", "8d", 0.0609, 0.0777, 0.2467], ["Mo", "4c", 0.1772, 0.25, 0.7349], ["Te", "4c", 0.4515, 0.25, 0.7807], ["Te", "8d", 0.1709, 0.5863, 0.7279], ["O", "4c", 0.0377, 0.25, 0.4885], ["O", "4c", 0.1197, 0.25, 0.0234], ["O", "4c", 0.2703, 0.25, 0.849], ["O", "4c", 0.3587, 0.25, 0.354], ["O", "8d", 0.0104, 0.6151, 0.0982], ["O", "8d", 0.071, 0.5633, 0.5832], ["O", "8d", 0.1596, 0.5111, 0.0418], ["O", "8d", 0.1716, 0.1181, 0.5354]], "relaxed_in": "r²SCAN+rVV10", "starting_structure": "a measured one from the Crystallography Open Database"}, "ground_state": {"method": "r²SCAN+rVV10", "program": "dft", "energy_above_hull_meV_per_atom": 0, "magnetic_order": "none"}, "notes_on_the_results": {"notes": ["Every transition is moved up by 0.91 eV, which makes the least direct gap 4.09 eV, as in HSE06. That is also its band gap.", "The transition across r²SCAN+rVV10's least direct gap, at Γ, is weak: its Kane energy 2|p|²/m is 0.06 eV, as a mean over polarisations (0.00 along a, 0.00 along b and 0.19 along c). That is summed over the 2 transitions within about 0.03 eV of the lowest. The first transition at that point whose mean Kane energy is 1 eV or more lies 0.91 eV higher.", "Some polarisation reaches 1 per μm at 4.33 eV, and at 4.50 eV all of them do, a spread of 0.17 eV. By axis, it is first reached at 4.50 eV along a, 4.38 eV along b and 4.33 eV along c.", "Up to 11 eV, the mean ε₂, smoothed by 0.1 eV, has peaks of 2.2 at 4.9 eV, 5.8 at 8.1 eV and 5.8 at 8.8 eV."]}, "run_times": {"this_property": ["HSE06 single point with band energies (72 atoms, 6 k-points, bands at 8 k-points): 72 s on 32 vCPUs (AMD EPYC).", "r²SCAN+rVV10 single point with independent-particle optics (72 atoms, 16 k-points, 8-point k-mesh for the optics, 585 bands, k·p interpolation between the k-points): 2.4 min on 16 vCPUs (AMD EPYC).", "r²SCAN+rVV10 single point with independent-particle optics (72 atoms, 16 k-points, 1 k-point for the optics, 172 empty bands): 73 s on 16 vCPUs (AMD EPYC).", "Together these used 97 vCPU-minutes."]}}